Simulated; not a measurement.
{"step": "CH3C(O)N* + O* → CH2C(O)N* + OH*", "face": "Cu(111)", "about": "Part of a network of reactions for the thermal atomic layer deposition of Cu on itself. The slab was cut from the crystal at rev-vdW-DF2's lattice (a = 3.608 Å), and is 6.2 Å thick, with its lowest 50% of atoms held. In rev-vdW-DF2's tests of this slab with Cl, CO and an adatom, a finer k-mesh than the energies' moved an energy of adsorption by up to 0.02 eV (1.4%), a wider cell (where the site was the same) by 0.03 eV (2.2%), and more held layers by 0.04 eV (3.0%), where the percentages are of those energies' mean size.", "method": "Plane-wave PAW DFT in our DFT code. rev-vdW-DF2 made the structures and vibrations, from starts that learned potentials proposed, and r²SCAN+rVV10, optB88-vdW and RPBE are single points on those structures. optB88-vdW is close kin to rev-vdW-DF2, so their agreement shows little, and RPBE has no dispersion, so it binds large fragments too weakly. A star marks what is adsorbed. Each fragment is alone in its cell on a clean face, where a film that grows is crowded and rough. Energies are electronic, with no zero-point energy unless they say so. The slab is Cu64, with its lowest 32 atoms held, in a cell of 0.90 nm² by 22.5 Å, with a dipole correction. Its k-mesh is 2×2 shifted for structures and 4×4 shifted for energies, which are extrapolated from a Gaussian smearing of 0.2 eV. Each energy had a search for lower electronic states. rev-vdW-DF2's also tested for a magnet, and the other methods have spin only where it found one. Wavenumbers are with the slab held still, so by the reduced mass the stretch of a bond to one of its atoms is too low, by up to about half where that atom is much the lighter. Reactants and products are each at their lowest found, and apart, from runs that aren't among those timed here. Atoms count as bonded within 1.22 times the sum of their covalent radii plus 0.1 Å, and hollows of different stacking aren't told apart.", "search": "The learned potential PET-MAD began 18 scans and 40 guesses with the bonds half made, and refined the lowest, which it also tried at 24 other places. Another learned potential climbed from 32 copies of the lowest tops. DFT tried 4 of the lowest paths, and a lower one may exist. Moves between sites and conformers are taken to be faster than the step. One calculator jumped between all these structures, which is the likely cause of any warning on its trajectory's energy.", "known_errors": ["Against 15 barriers of small molecules on Ru, Rh, Ir and NiAl, derived from measurements (three are those of functionals that match molecular beams, one of them RPBE), the mean absolute error was 0.41 eV (46% of the mean size) in rev-vdW-DF2, 0.50 (55%) in r²SCAN+rVV10, 0.35 (39%) in optB88-vdW and 0.16 (18%) in RPBE. On average rev-vdW-DF2 put the 7 from the gas 0.56 eV (77%) too low, the 5 splittings on the surface 0.29 eV (31%) too low and the 3 recombinations 0.28 eV (22%) too high. In rev-vdW-DF2, 29 differences between them of over 0.2 eV (0.87 on average) were 58% off, and 86% had the right sign. So rev-vdW-DF2 missed our pass mark (0.2 eV and 25%, with differences under 50% off and 85% right in sign). RPBE met it. Trends between faces are barely tested. No measured case had a halogen, a precursor or a large ligand, or was on Mo or a silicide.", "A random 162 steps were searched again on PET-MAD alone, about three times as hard and from another seed. In rev-vdW-DF2 its top was over 0.1 eV lower (about 14% of a typical barrier) in 24, and that much higher in 11. Only 10 of the lower ones were converged saddles that lead to the products, and those were at most 0.5 eV lower.", "As a test of the program alone, VASP made r²SCAN+rVV10 single points on the same structures for 1099 steps of smaller fragments without spin. Its barriers differed from our DFT code's by a mean 0.004 eV (0.6% of their mean size), and by at most 0.03."], "outcome": "The top is a saddle that was converged on DFT's forces, with a negative curvature along its mode. DFT relaxations from its two sides gave the structures before and after it. Those could stop at 0.05 eV/Å, so either may be a shelf and no true minimum.", "top_above_the_reactants_eV": {"rev-vdW-DF2": 1.13, "r²SCAN+rVV10": 1.19, "optB88-vdW": 1.17, "RPBE": 1.3, "range": "0.17 eV, 14% of their mean size (0.06 eV without RPBE)"}, "reaction_energy_eV": {"rev-vdW-DF2": 0.72, "r²SCAN+rVV10": 0.58, "optB88-vdW": 0.79, "RPBE": 1.04, "range": "0.46 eV, 59% of their mean size (0.21 eV without RPBE)", "signs": "agree"}, "rates": {"about": "By transition-state theory, at kT/h over the highest in free energy of the top and the two sides, with no tunnelling, diffusion or count of equivalent paths. Where two fragments meet, a constant is per site, and is to be multiplied by both coverages. The adsorbate's atoms vibrate harmonically on a rigid slab, with imaginary modes and those under 50 cm⁻¹ raised to that, which understates the entropy of what is loosely bound.", "°C": [200, 300, 400], "forward": {"rev-vdW-DF2_zero_point_change_to_the_top_eV": -0.17, "rev-vdW-DF2_prefactor_over_the_top_at_300_°C_per_s": "8.7e+11", "log10_rate_constant_per_s": {"rev-vdW-DF2": [1.7, 3.5, 4.8], "r²SCAN+rVV10": [1.0, 2.9, 4.3], "optB88-vdW": [1.3, 3.1, 4.5], "RPBE": [-0.1, 2.0, 3.5], "range": [1.8, 1.5, 1.3], "range_without_RPBE": [0.7, 0.6, 0.5]}}, "backward": {"rev-vdW-DF2_zero_point_change_to_the_top_eV": -0.12, "rev-vdW-DF2_prefactor_over_the_top_at_300_°C_per_s": "5.0e+12", "log10_rate_constant_per_s": {"rev-vdW-DF2": [9.6, 10.2, 10.5], "r²SCAN+rVV10": [7.4, 8.3, 9.0], "optB88-vdW": [10.0, 10.4, 10.8], "RPBE": [11.2, 11.5, 11.7], "range": [3.8, 3.2, 2.7], "range_without_RPBE": [2.6, 2.1, 1.8]}}}, "in_rev-vdW-DF2": {"apart": {"CH3C(O)N*": "N to 3 Cu; O to 1 Cu", "O*": "O to 3 Cu", "CH2C(O)N*": "C to 1 Cu (×2); N to 3 Cu; O to 1 Cu", "OH*": "O to 3 Cu"}, "along_the_path": {"before": {"eV_against_the_top_on_the_structures_mesh": -1.05, "parting_C1–H4_Å": 1.1, "forming_H4–O8_Å": 3.37, "bonded": "N to 3 Cu; O to 1 Cu; O to 3 Cu"}, "top": {"eV_against_the_top_on_the_structures_mesh": 0.0, "parting_C1–H4_Å": 1.55, "forming_H4–O8_Å": 1.12, "bonded": "C to 1 Cu; N to 3 Cu; O to 1 Cu; O to 3 Cu"}, "after": {"eV_against_the_top_on_the_structures_mesh": -0.05, "parting_C1–H4_Å": 2.07, "forming_H4–O8_Å": 1.0, "bonded": "N to 3 Cu; O to 1 Cu; O to 2 Cu"}}, "at_the_top": {"bonds_to_the_slab_Å": {"C5–Cu(s)": [2.34], "N6–Cu(s)": [1.91, 1.92, 2.01], "O7–Cu(s)": [2.04], "O8–Cu(s)": [1.94, 1.96, 2.19]}, "own_bonds_Å": {"C1–H2": 1.09, "C1–H3": 1.09, "C1–C5": 1.43, "C5–N6": 1.38, "C5–O7": 1.31, "H4–O8": 1.12}, "bader_charge_e": -1.81, "bader_charges_e": {"C1": -0.14, "H2": 0.04, "H3": 0.04, "H4": 0.47, "C5": 1.05, "N6": -1.12, "O7": -1.1, "O8": -1.05}, "work_function_eV": {"clean": 5.02, "with_it": 5.22}, "d_band_centre_of_the_bonded_atoms_when_clean_eV": -2.44, "largest_move_of_a_slab_atom_Å": 0.2, "wavenumbers_cm-1": "741i 87 143 160 228 278 314 345 393 502 513 608 640 665 943 958 976 1120 1160 1227 1336 1429 3032 3127", "structure_Å": "C1 0.00 0.00 3.01; H2 -0.27 -1.02 3.32; H3 0.43 0.64 3.78; H4 1.19 -0.44 2.13; C5 -0.86 0.63 2.07; N6 -1.59 -0.14 1.19; O7 -0.89 1.94 1.95; O8 1.92 -0.81 1.36; Cu(s) -0.26 0.47 -0.19; Cu(s) -1.62 -1.78 0.18; Cu(s) -2.97 0.52 0.04; Cu(s) -1.59 2.70 0.19; Cu(s) 3.48 -1.72 0.12; Cu(s) 2.27 0.56 0.02; Cu(s) 0.94 -1.82 0.01"}}, "run_times": ["a search for a fragment's poses with the learned potential PET-MAD (71 atoms): 406 s on 16 vCPUs (AMD EPYC).", "a search for a step's saddles with the learned potential PET-MAD (72 atoms): 1,594 s on 16 vCPUs (AMD EPYC).", "rev-vdW-DF2 search for a saddle and its ends in our DFT code, with the learned potential PET-MAD choosing the steps, 2 runs (72 atoms): 462 to 1,141 s each on 16 vCPUs (AMD EPYC, Intel Xeon).", "rev-vdW-DF2 relaxation of a slab in our DFT code (64 atoms): 33 s on 16 vCPUs (AMD EPYC).", "rev-vdW-DF2 single point on a slab in our DFT code, with a search for lower electronic states, 3 runs (64 to 72 atoms): 61 to 339 s each on 16 vCPUs (AMD EPYC, Intel Xeon).", "r²SCAN+rVV10 single point on a slab in our DFT code, with a search for lower electronic states, 2 runs (64 to 72 atoms): 156 to 260 s each on 16 vCPUs (AMD EPYC).", "optB88-vdW single point on a slab in our DFT code, with a search for lower electronic states, 2 runs (64 to 72 atoms): 51 to 96 s each on 16 vCPUs (AMD EPYC, Intel Xeon).", "RPBE single point on a slab in our DFT code, with a search for lower electronic states, 2 runs (64 to 72 atoms): 42 to 163 s each on 16 vCPUs (AMD EPYC, Intel Xeon).", "searches for saddles and their ends with a learned potential, and not DFT (72 atoms): 16 s on one shared H100.", "rev-vdW-DF2 force constants of an adsorbate by finite differences in our DFT code, 2 runs (72 atoms): 393 to 541 s each on 16 vCPUs (AMD EPYC, Intel Xeon)."]}